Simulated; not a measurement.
{"formula": "GdSi", "space_group": "Pnma", "property": "relaxed structure and ground state", "method": {"name": "revPBE", "program": "dft", "in_general": "The crystal is relaxed with density functional theory in a plane-wave PAW code, using revPBE, a GGA functional, with spin. DFT starts from a learned potential's guess (PET-MAD or PET-OMat) where that lies near the starting structure, and from the starting structure too where the guess goes far. A few collinear magnetic orders are tried wherever a moment survives, and the relaxation keeps the starting symmetry unless such an order lowers it. All this is at 0 K, for perfectly ordered crystals, without zero-point energy, spin–orbit coupling, a Hubbard U or long-range dispersion forces."}, "values": {"volume_Å3_per_atom": 22.74, "density_g_per_cm3": 6.77, "formation_energy_eV_per_atom": -0.789, "band_gap_eV": 0.0, "magnetic_order": "antiferromagnetic", "net_spin_moment_μB_per_formula_unit": 0.0, "largest_atomic_spin_moment_μB": 7.05}, "structure": {"cell": {"a": 8.066, "b": 3.889, "c": 5.799}, "sites": [["Gd", "4c", 0.1791, 0.25, 0.1144], ["Si", "4c", 0.037, 0.25, 0.6261]], "relaxed_in": "revPBE", "starting_structure": "a measured one from the Crystallography Open Database", "before_relaxation": {"space_group": "Pnma", "cell": {"a": 7.973, "b": 3.858, "c": 5.753}, "sites": [["Gd", "4c", 0.1791, 0.25, 0.1143], ["Si", "4c", 0.0371, 0.25, 0.6269]]}}, "measured": ["Measured at an unlisted temperature: a = 7.973 Å, b = 3.858 Å and c = 5.753 Å (Nagaki and Simon, Acta Crystallographica C, 1990; COD 9007791). The relaxed volume is 2.8% larger. In the measured cell, the relaxed fractional coordinates put every atom within 0.01 Å of its measured place."], "notes_on_the_results": {"notes": ["Relaxed GdSi: space group Pnma, 8 atoms in the primitive cell, 22.74 Å³ per atom, 6.77 g/cm³", "Neighbours: Gd has 7 Si at 3.00 to 3.21 Å and 6 Gd (4 at 3.67 and 2 at 3.73 Å). Si has 2 Si at 2.51 Å (102° apart) and 7 Gd at 3.00 to 3.21 Å.", "Formation energy: −0.789 eV per atom, from ferromagnetic hcp Gd (space group P6_3/mmc) and Si (space group Fd-3m).", "Magnetism: antiferromagnetic, with no net moment. Spins are opposed in half of the Gd–Gd pairs at 3.67 Å and in half at 3.73 Å. The moments within atomic spheres, whose radii are about 0.4 of each atom's shortest bond and so grow with it, are Gd ±7.05 μB.", "This is the lowest state found from 13 collinear starts. On the structure relaxed from parallel spins, rougher runs with fewer k-points give the states these energies in meV per Gd, by the share of Gd–Gd pairs that are opposed: this order (half at 3.67 Å, half at 3.73 Å, all at 4.32 Å, none at 5.80 Å and all at 5.84 Å), −9.0; half at 3.67 Å, half at 3.73 Å, none at 4.32 Å, none at 5.80 Å and none at 5.84 Å, −6.4; half at 3.67 Å, half at 3.73 Å, half at 4.32 Å, none at 5.80 Å and half at 5.84 Å, −4.4; half at 3.67 Å, half at 3.73 Å, all at 4.32 Å, all at 5.80 Å and none at 5.84 Å, −1.2; parallel, 0; all at 3.67 Å, none at 3.73 Å, all at 4.32 Å, none at 5.80 Å and all at 5.84 Å, +10.2. With each relaxed and with the full k-points, this state lies 7.4 meV per Gd below parallel spins. The list leaves out further states, from −1.0 up.", "Band gap (revPBE): none, so it is a metal. The density of states at the Fermi level, averaged over about 0.1 eV, is 0.47 per eV per atom."]}, "run_times": {"this_calculation": ["revPBE single point, 11 runs (8 atoms, spin-polarised): from 7 s (48 k-points) to 34 s (500 k-points) on 4 vCPUs, summing to 2.9 min.", "revPBE single point, 11 runs (16 atoms, spin-polarised): from 6 s (90 k-points, light settings) to 67 s (250 k-points) on 16 vCPUs, summing to 2.9 min.", "revPBE relaxation, 3 runs (spin-polarised): from 13 s (16 atoms, 120 k-points, 5 steps) to 20 s (8 atoms, 210 k-points, 6 steps) on 16 vCPUs (AMD EPYC), summing to 47 s.", "revPBE single point with band energies (16 atoms, 250 k-points, bands at 192 k-points, spin-polarised): 28 s on 16 vCPUs (AMD EPYC).", "Together these used 78 vCPU-minutes."]}}